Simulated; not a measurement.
{"formula": "Sc3TaN4", "space_group": "Cmmm", "property": "Bader charges", "method": {"name": "r²SCAN, with Bader's analysis of the density", "program": "our DFT code", "known_error": "In our tests on over 100 crystals, our DFT code's and VASP's mean charges of an element differed by 0.01 e in the median, and by about 0.3 e at most, in perchlorates, where our DFT code's match a calculation with all the electrons."}, "notes": ["A Bader charge is not an oxidation state: in a salt it's usually smaller, and in an alloy it also counts how the atoms share the space.", "Our own script averages the atoms' charges, and gives any maximum of the density on a bond between two like atoms of a non-metal or metalloid to those atoms.", "Electrons between the atoms, as in an electride, count as an atom's unless the density has a maximum there.", "The values leave out spin–orbit coupling."], "structure": {"cell": {"a": 6.318, "b": 8.891, "c": 3.138}, "sites": [["Sc", "2a", 0, 0, 0], ["Sc", "4f", 0.25, 0.25, 0.5], ["Ta", "2b", 0.5, 0, 0], ["N", "4h", 0.2576, 0, 0.5], ["N", "4i", 0, 0.2563, 0]], "relaxed_in": "r²SCAN", "starting_structure": "a calculated one from the Alexandria database"}, "values": {"mean_charges_e": {"Sc": 1.79, "Ta": 2.21, "N": -1.9}, "mean_basin_volumes_Å3": {"Sc": 8.7, "Ta": 10.9, "N": 12.8}}, "ground_state": {"method": "r²SCAN", "program": "our DFT code", "energy_above_hull_meV_per_atom": 35, "magnetic_order": "none"}, "run_times": {"this_property": ["Our DFT code, r²SCAN single point with Bader charges (8 atoms, 960 k-points): 19 s on 4 vCPUs (AMD EPYC)."]}}